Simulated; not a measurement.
{"formula": "MgF2", "space_group": "P4_2/mnm", "property": "relaxed structure and ground state", "method": {"name": "r²SCAN", "program": "dft", "in_general": "The crystal is relaxed with density functional theory in a plane-wave PAW code, using r²SCAN, a meta-GGA functional, with spin. DFT starts from a learned potential's guess (PET-MAD or PET-OMat) where that lies near the starting structure, and from the starting structure too where the guess goes far. A few collinear magnetic orders are tried wherever a moment survives, and the relaxation keeps the starting symmetry unless such an order lowers it. All this is at 0 K, for perfectly ordered crystals, without zero-point energy, spin–orbit coupling, a Hubbard U or long-range dispersion forces."}, "structure": {"cell": {"a": 4.622, "c": 3.047}, "sites": [["Mg", "2a", 0, 0, 0], ["F", "4f", 0.3029, 0.3029, 0]], "relaxed_in": "r²SCAN", "starting_structure": "a measured one from the Crystallography Open Database", "before_relaxation": {"space_group": "P4_2/mnm", "cell": {"a": 4.625, "c": 3.052}, "sites": [["Mg", "2a", 0, 0, 0], ["F", "4f", 0.303, 0.303, 0]]}}, "values": {"volume_Å3_per_atom": 10.85, "density_g_per_cm3": 3.18, "formation_energy_eV_per_atom": -3.835, "cohesive_energy_eV_per_atom": 4.99, "band_gap_eV": 8.07, "least_direct_gap_eV": 8.07, "magnetic_order": "none"}, "measured": ["Measured at an unlisted temperature: a = 4.625 Å and c = 3.052 Å (Baur, Acta Crystallographica, 1956; COD 9007434). The relaxed volume is 0.3% smaller. In the measured cell, the relaxed fractional coordinates put every atom within 0.01 Å of its measured place."], "notes_on_the_results": {"notes": ["Relaxed MgF₂: space group P4_2/mnm, 6 atoms in the primitive cell, 10.85 Å³ per atom, 3.18 g/cm³", "Neighbours: Mg has 6 F (2 at 1.98 and 4 at 1.99 Å) [MgF₆ octahedron, angles 80 to 100°]. F has 3 Mg (1 at 1.98 and 2 at 1.99 Å). The shortest Mg–Mg distance is 3.05 Å.", "Formation energy: −3.835 eV per atom, from hcp Mg (space group P6_3/mmc) and F₂ molecules.", "Cohesive energy: 4.99 eV per atom, from free atoms. The elements' own are Mg 1.71, F 0.88.", "Magnetism: no moments survive from a start with parallel spins.", "Band gap (r²SCAN): 8.07 eV, direct, at Γ."]}, "run_times": {"this_calculation": ["r²SCAN single point, 2 runs (6 atoms): 3 s (588 k-points) and 5 s (128 k-points, spin-polarised) on 4 vCPUs (Intel Xeon).", "r²SCAN relaxation (6 atoms, 128 k-points, 4 steps): 6 s on 4 vCPUs (Intel Xeon).", "r²SCAN single point with band energies, 2 runs (6 atoms, 128 k-points): 1 s (bands at 3 k-points) and 3 s (bands at 108 k-points) on 4 vCPUs (Intel Xeon).", "Together these used 72 vCPU-seconds."]}}